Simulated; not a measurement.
{"capacitor": "A film of wurtzite Al₀.₈₆B₀.₁₄N (0001), 8 cation planes thick, at the polar bulk's lattice, between MoSi₂(110) electrodes", "model": "It's a periodic stack at 0 K, which starts as one domain with abrupt, coherent interfaces, though the search may move their outermost anions. One slab of the electrode joins the film's top to the next image's bottom, which shorts the capacitor. The cell's area is 55.8 Å², each plane has 7 of the film's cations, and the electrodes are strained onto it. The alloy is one ordered arrangement, with the same composition in every layer, and its rarer cations in zigzag chains of neighbours across the film, so its gap can differ from a random alloy's. Unless a change is named, the film starts stoichiometric, in whole bilayers. Polarisation is counted from the flat, layered form's, so it points to the metal-polar face.", "method": "Plane-wave PAW DFT in VASP 6.6.1 at 520 eV, with 4 irreducible k-points, Gaussian smearing of 0.15 eV and no spin. For each face the learned potential PET-MAD proposed structures, from a basin-hopping search of the registry and the outermost atoms' places, at one orientation of the electrode. Where it found several low ones, they were ranked by three DFT steps each, in a film of 6 cation planes whose middle was held as in the bulk. The whole stack's atoms and its third cell vector were then relaxed in r²SCAN+rVV10, with PET-MAD proposing the steps. Every other method is a single point on that structure. A barrier is the distance from the Fermi level to the film's band edge, extrapolated to its outermost cations along the straight line of the electrostatic potential at its middle's atoms, whose slope is the field. In a polar (001) fluorite that line is fitted with a tail from each face, which falls to 31% a plane, so its field is the one that the middle would have without the faces' distortions. r²SCAN+rVV10's edges are those of a crystal that repeats the film's middle, on a Γ-centred mesh and without spin–orbit coupling. Each other method's edges are those, moved by its difference from r²SCAN+rVV10 in the bulk. r²SCAN+rVV10, PBEsol, LDA and RPBE, whose gaps are too small, are each self-consistent in the whole stack, as is TASK, whose gap is wider. The values with HSE06's edges keep r²SCAN+rVV10's potential and Fermi level in the stack. The polarisation is the Berry phase of the crystal that repeats the middle, and the displacement field adds the electrons' response to the film's field, by PBEsol's optical permittivity. A layer's offset is null where it lacks a fifth or more of the bulk's anions. A contact is a pair within 1.2 times the sum of its covalent radii, and isn't a bond where anions lie between two metals.", "known_errors": "These ideal interfaces miss our marks against measured ones, which are rough, oxidised and full of defects. Our 52 barriers with HSE06's edges are a mean of 0.6 eV (28%) off, counting three that we couldn't calculate as wholly wrong, and their changes between electrodes 0.47 eV (94%), with 71% of signs right. In GaN the Fermi level always came out too near the valence band, by up to 1.2 eV. In our own tests, HSE06 in the whole stack differed from its edges alone by a mean of 0.15 eV, and by up to 0.7 (25%). An electrode twice as thick moved two stacks' barriers by up to 0.07 eV (3%), and Quantum ESPRESSO matched VASP's PBEsol barriers to a mean of 0.01 eV (under 1%). The barriers' changes on switching also miss our mark. Eight are a mean of 0.7 eV (130%) from measured ones, which is worse than guessing no change. SrRuO₃'s screening length on BaTiO₃ is 2.1 and 3.4 times two measured ones. An electrode twice as thick moved two stacks' changes by 0.05 eV (14 and 10%). Faces of nearly the same energy can have very different barriers, and the search can miss a lower one. Between HfO₂, Hf₀.₅Zr₀.₅O₂ and ZrO₂ on one electrode, beyond the usual shift between those films, 30% of the barriers differed by over 0.25 eV (14% of their mean), and the worst by 2.5 eV, which can reverse the change on switching. So such a difference may come from the face that was found, and not from the film or electrode.", "numerical_checks": "The relaxation took 6 DFT points, and left a largest force of 0.019 eV/Å. A single point with spin ended with no moment over 0.05 µB. A finer k-mesh moves PBEsol's barriers by up to 0.018 eV (0.4% of its gap), and the voltage across the film from -0.319 to -0.339 V (by 6%).", "doubts": ["Some of these results are doubtful; see the notes after them."], "the_film's_bulk": {"lattice": "stress-free", "atoms_in_its_cell": 28, "that_cell's_r²SCAN+rVV10_edges_A": [8.015, 8.035, 4.827], "angles_deg": [90.0, 90.0, 120.0], "gaps_eV": {"r²SCAN+rVV10": 5.15, "PBEsol": 4.47, "LDA": 4.57, "RPBE": 4.58, "TASK": 6.17, "HSE06": 5.92}, "the_polar_phase's_r²SCAN+rVV10_polarisation_across_the_film_uC_per_cm2": 138.1, "its_PBEsol_optical_permittivity": 4.79}, "the_electrodes": {"crystal": "tetragonal MoSi₂", "face": "MoSi₂(110)", "r²SCAN+rVV10_bulk_a_b_c_A": [3.198, 3.198, 7.811], "principal_strains_to_fit_the_film_percent": [2.9, 2.3], "atomic_planes": 5, "atoms_in_its_first_plane": {"Mo": 3, "Si": 6}}, "on_switching": {"about": "The downward state is the upward one inverted. Each polarity has its own lowest interfaces, so these include any change in their bonding or registry, which a real electrode may not follow. The effective screening length is ε₀ times the barrier's change over the displacement field's, and is negative where that bonding outweighs the imperfect screening.", "either_electrode": {"electron_barrier_with_the_polarisation_pointing_away_less_towards_it_eV": {"r²SCAN+rVV10": 0.38, "PBEsol": 0.32, "LDA": 0.35, "RPBE": 0.33, "TASK": 0.42, "the_methods_agree_in_sign": "yes", "PBEsol_on_a_finer_k-mesh": 0.34}, "r²SCAN+rVV10_effective_screening_length_A": 0.012}}, "polarised_upwards": {"outcome": "It stays polar, with 100% of the bulk's polarisation across its middle.", "between_the_outermost_cation_planes_A": 17.1, "barriers_at_the_bottom_and_top_eV": {"HSE06's edges on r²SCAN+rVV10's line-up": {"for_electrons": [3.02, 2.64], "for_holes": [2.83, 3.21]}, "r²SCAN+rVV10": {"for_electrons": [2.9, 2.52], "for_holes": [2.19, 2.56]}, "PBEsol": {"for_electrons": [2.42, 2.1], "for_holes": [1.98, 2.3]}, "LDA": {"for_electrons": [2.51, 2.16], "for_holes": [1.99, 2.34]}, "RPBE": {"for_electrons": [2.51, 2.18], "for_holes": [2.0, 2.33]}, "TASK": {"for_electrons": [3.67, 3.25], "for_holes": [2.43, 2.86]}, "PBEsol_on_a_finer_k-mesh": {"for_electrons": [2.44, 2.1], "for_holes": [1.96, 2.3]}}, "upward_field_in_the_film_MV_per_cm": {"r²SCAN+rVV10": -2.2, "PBEsol": -1.9, "LDA": -2.1, "RPBE": -1.9, "TASK": -2.5}, "r²SCAN+rVV10_in_the_middle": {"upward_polarisation_of_its_structure_at_no_field_uC_per_cm2": 137.7, "upward_displacement_field_uC_per_cm2": 136.7, "strain_across_the_film_percent": 0.0}, "r²SCAN+rVV10_cation_planes_from_the_bottom": {"height_A": [0.0, 2.42, 4.83, 7.24, 9.66, 12.08, 14.5, 17.1], "cations'_offset_above_their_layer's_anions_A": [0.54, 0.55, 0.55, 0.55, 0.55, 0.56, 0.55, 0.57], "that_offset_in_the_bulk_A": [0.56, 0.56, 0.56, 0.56, 0.56, 0.56, 0.56, 0.56], "states_at_the_Fermi_level_per_eV_and_cation": [0.0021, 0.00023, 2.8e-05, 7.7e-06, 3e-05, 0.0004, 0.003, 0.017], "cations'_mean_Bader_charge_e": [2.36, 2.36, 2.36, 2.36, 2.36, 2.36, 2.36, 2.22]}, "r²SCAN+rVV10_interfaces": {"bottom": {"outermost_cations_to_the_electrode's_first_plane_A": 2.59, "that_plane's_buckling_A": 0.76, "outermost_non-metals'_heights_beyond_those_cations_A": {"N": [0.37, 0.4, 0.46, 0.48, 0.54, 0.75, 0.75]}, "contacts_from_the_film_to_the_electrode": [{"pair": "N–Si", "per_nm2": 7.2, "shortest_and_mean_A": [1.83, 1.93]}, {"pair": "N–Mo", "per_nm2": 9.0, "shortest_and_mean_A": [2.3, 2.46]}, {"pair": "Al–Si", "per_nm2": 3.6, "shortest_and_mean_A": [2.71, 2.74]}, {"pair": "Al–Mo", "per_nm2": 9.0, "shortest_and_mean_A": [2.79, 3.07]}], "Bader_charge_of_the_electrode's_nearer_half_e_per_nm2": 5.08, "outermost_non-metals'_mean_Bader_charges_e": {"N": -2.24}, "search": "PET-MAD relaxed 192 structures, and DFT tried 4. In J/m² over the chosen one they had 0.00, 0.12, 0.21, 0.14 in r²SCAN+rVV10, roughly, and 0.00, 0.02, 0.07, 0.09 on PET-MAD."}, "top": {"outermost_cations_to_the_electrode's_first_plane_A": 2.48, "that_plane's_buckling_A": 0.27, "outermost_non-metals'_heights_beyond_those_cations_A": {"N": [-0.72, -0.71, -0.67, -0.62, -0.62, -0.59, -0.06]}, "contacts_from_the_film_to_the_electrode": [{"pair": "Al–Si", "per_nm2": 9.0, "shortest_and_mean_A": [2.52, 2.64]}, {"pair": "N–Mo", "per_nm2": 1.8, "shortest_and_mean_A": [2.52, 2.52]}, {"pair": "Al–Mo", "per_nm2": 10.8, "shortest_and_mean_A": [2.62, 2.89]}], "Bader_charge_of_the_electrode's_nearer_half_e_per_nm2": -4.9, "outermost_non-metals'_mean_Bader_charges_e": {"N": -2.35}, "search": "PET-MAD relaxed 192 structures, and DFT tried 4. In J/m² over the chosen one they had 0.00, 0.29, 0.20, 0.17 in r²SCAN+rVV10, roughly, and 0.00, 0.17, 0.26, 0.28 on PET-MAD."}}, "r²SCAN+rVV10_structure": {"formula": "N56B8Al48Mo15Si30", "cell_A": [[8.015, 0.0, 0.0], [-4.021, 6.956, 0.0], [2.71, -1.783, 31.053]], "only_these_atoms_are_printed": "those from 0.7 Å inside the outermost cations' planes to 3.7 Å outside", "atoms_x_y_z_A": "Si 1.77 5.53 -2.93; Si 4.47 0.92 -2.82; Mo 7.04 0.97 -2.69; Mo -0.68 5.49 -2.65; Si 5.90 3.34 -2.59; Si 0.56 3.20 -2.59; Mo 3.18 3.12 -2.58; Si 1.64 0.50 -2.30; Si 3.97 5.55 -2.17; N -1.67 4.25 -0.75; N 1.29 3.33 -0.75; N 0.47 6.26 -0.54; N 4.02 2.37 -0.48; N 1.57 0.38 -0.46; N 7.11 1.12 -0.40; N 3.68 5.58 -0.37; Al -0.48 2.91 -0.10; Al 5.25 0.97 -0.10; Al 1.80 5.06 -0.08; Al 4.63 4.01 0.02; Al -1.24 5.99 0.03; Al 2.32 1.96 0.07; B 0.13 0.09 0.16; N 2.21 1.79 16.44; N 4.63 3.99 16.48; N 1.81 5.00 16.49; N 5.25 0.95 16.51; B 1.72 0.38 16.71; N 0.30 0.10 17.05; Al 1.15 3.33 17.13; Al -1.63 4.41 17.15; Al 0.49 6.25 17.17; Al 4.02 2.27 17.17; Al 6.96 1.41 17.17; Al 3.55 5.31 17.23; Si 6.50 2.60 19.50; Mo -0.10 0.23 19.54; Si 1.20 2.57 19.54; Si 5.12 0.30 19.56; Si 2.59 0.31 19.58; Si 2.57 4.86 19.59; Mo -0.17 4.94 19.59; Si 5.19 4.89 19.60; Mo 3.86 2.59 19.76"}}, "notes_on_the_results": {"doubts": ["In this stack, the top electrode's plane 1, counted from the film, slid over the next by 2.3 Å, out of its crystal's stacking."]}, "run_times": ["r²SCAN+rVV10 relaxation of the film's bulk crystal in VASP (28 atoms): 6,604 s on 32 vCPUs (AMD EPYC).", "r²SCAN+rVV10, PBEsol, LDA, RPBE, TASK band edges of the film's bulk crystal in VASP (28 atoms): 261 s on 32 vCPUs (Intel Xeon).", "HSE06 band edges of the film's bulk crystal in VASP (28 atoms): 4,354 s on 32 vCPUs (AMD EPYC).", "r²SCAN+rVV10 Berry phases and PBEsol optical permittivity of the film's bulk crystal in VASP (28 atoms): 1,156 s on 32 vCPUs (AMD EPYC).", "r²SCAN+rVV10 relaxation of an electrode's bulk crystal in VASP (6 atoms): 698 s on 16 vCPUs (AMD EPYC).", "search for an interface's structure with the learned potential PET-MAD, 2 runs (101 atoms): 414 to 420 s each on 32 vCPUs (AMD EPYC, Intel Xeon).", "first relaxation of a capacitor with the learned potential PET-MAD, 8 runs (129 to 157 atoms): 17 to 27 s each on 8 vCPUs (AMD EPYC).", "r²SCAN+rVV10 relaxation of a capacitor in VASP, with steps from PET-MAD, 8 runs (129 to 157 atoms): 893 to 2,819 s each on 32 vCPUs (AMD EPYC, Intel Xeon).", "r²SCAN+rVV10 single point of a capacitor in VASP, with Bader charges by critic2 (157 atoms): 602 s on 32 vCPUs (AMD EPYC).", "PBEsol, LDA, RPBE single points of a capacitor in VASP (157 atoms): 426 s on 32 vCPUs (AMD EPYC).", "PBEsol single point of a capacitor in VASP (157 atoms): 574 s on 32 vCPUs (AMD EPYC).", "r²SCAN+rVV10 single point of a capacitor with spin in VASP (157 atoms): 1,449 s on 32 vCPUs (AMD EPYC).", "TASK single point of a capacitor in VASP (157 atoms): 560 s on 32 vCPUs (AMD EPYC).", "r²SCAN+rVV10 band edges and Berry phase of a crystal that repeats the film's middle in VASP (28 atoms): 258 s on 32 vCPUs (AMD EPYC)."]}